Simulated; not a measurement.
{"formula": "BaGe(BO3)2", "space_group": "R-3", "property": "spin–orbit splittings at the band edges", "method": {"name": "r²SCAN with spin–orbit coupling", "program": "dft", "known_error": "In our tests on 11 semiconductors with no atom heavier than tellurium, r²SCAN's split-off energies were typically 5% under the measured ones (in Carrier and Wei, arXiv:cond-mat/0403409), while its gaps are usually too narrow, and its spin splittings have had only one test against measurement (Sakano et al., arXiv:1205.3005)."}, "notes": ["The bands, and so the gap, were made self-consistent with spin–orbit coupling, with no atom moved.", "The crystal has an inversion, which with time reversal keeps every level twofold, so no band's spins are split.", "Coordinates of k are in the reciprocal axes of the conventional cell.", "The remaining notes are on the crystal's structure and ground state.", "The gap in r²SCAN is typically 20 to 30% too narrow, by our tests."], "values": {"r²SCAN_gap_without_the_coupling_eV": 4.97, "r²SCAN_gap_with_the_coupling_eV": 4.97, "valence_top_at": "near k = (0, 0.29, 0.58)", "conduction_bottom_at": "zone-boundary point k = (0, 0, 1.5)", "valence_spin_splitting_meV": 0, "valence_spin_splitting_coefficient_α_eV_Å": 0, "conduction_spin_splitting_meV": 0, "conduction_spin_splitting_coefficient_α_eV_Å": 0}, "structure": {"cell": {"a": 4.852, "c": 17.273}, "sites": [["Ba", "3a", 0, 0, 0], ["Ge", "3b", 0, 0, 0.5], ["B", "6c", 0, 0, 0.2253], ["O", "18f", 0.0193, 0.4318, 0.8974]], "relaxed_in": "r²SCAN", "starting_structure": "a calculated one from the Open Quantum Materials Database"}, "ground_state": {"method": "r²SCAN", "program": "dft", "energy_above_hull_meV_per_atom": 30, "magnetic_order": "none"}, "notes_on_the_results": {"notes": ["Without the coupling, neither edge is a threefold level that lies clear of the other bands, so no split-off energy is given."]}, "run_times": {"this_property": ["r²SCAN+SOC single point with band energies (10 atoms, 81 k-points, with a search for the band edges over many further k-points): 20 s on 16 vCPUs (AMD EPYC)."]}}